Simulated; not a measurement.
{"formula": "CsThSe2F", "space_group": "P2_1/m", "property": "refractive index and optical absorption", "method": {"name": "r²SCAN+rVV10 by independent particles, moved to HSE06's gap, without excitons, local fields, phonons or spin–orbit coupling", "program": "dft", "known_error": "In our tests on 54 crystals with direct gaps over 1.2 eV, it missed the refractive index measured below the gap by 3% on average, while Abbe numbers were about a quarter too high, and absorption near the edge was often only half the measured."}, "notes": ["The onsets share the error of HSE06's gap. In our tests on 150 semiconductors to which it gave 1 to 4 eV, HSE06 missed the measured gap by 0.3 eV on average, and was up to about 1 eV too narrow in ionic ones.", "The remaining notes are on the crystal's structure and ground state.", "The gap in r²SCAN+rVV10 is typically 20 to 30% too narrow, by our tests."], "caution": "Some of these results are doubtful; see the notes after them.", "structure": {"cell": {"a": 8.247, "b": 4.358, "c": 9.701, "beta": 107.55}, "sites": [["Cs", "2e", 0.2051, 0.25, 0.306], ["Th", "2e", 0.3155, 0.25, 0.8222], ["Se", "2e", 0.6772, 0.25, 0.3692], ["Se", "2e", 0.6879, 0.25, 0.9686], ["F", "2e", 0.0417, 0.25, 0.7675]], "relaxed_in": "r²SCAN+rVV10", "starting_structure": "a calculated one from the Alexandria database"}, "values": {"refractive_index_at_long_wavelengths": 2.09, "electronic_permittivity": 4.35, "refractive_index_at_589_nm": 2.19, "refractive_index_at_589_nm_by_polarisation": {"along a": 2.01, "perpendicular to the ab plane": 2.2, "along b": 2.36}, "birefringence_at_long_wavelengths": 0.282, "birefringence_at_589_nm": 0.353, "abbe_number": 13, "onset_of_direct_absorption_at_1_per_μm_eV": 3.6, "onset_above_band_gap_eV": 0.24, "onset_of_direct_absorption_at_10_per_μm_eV": 3.75, "direct_absorption_at_589_nm_per_μm": 0, "efficiency_of_an_ideal_solar_cell_0.5_μm_thick_by_direct_absorption_percent": 0.9}, "ground_state": {"method": "r²SCAN+rVV10", "program": "dft", "energy_above_hull_meV_per_atom": 27, "magnetic_order": "none"}, "notes_on_the_results": {"notes": ["Every transition is moved up by 0.42 eV, which makes the least direct gap 3.35 eV, as in HSE06. That is also its band gap.", "The transition across r²SCAN+rVV10's least direct gap, at Γ, is forbidden or nearly so: its Kane energy 2|p|²/m is under 0.01 eV. The first transition at that point whose mean Kane energy is 1 eV or more lies 0.27 eV higher.", "Some polarisation reaches 1 per μm at 3.59 eV, and at 3.75 eV all of them do, a spread of 0.16 eV. The first polarisation lies along b and the last nearly perpendicular to the bc plane, 90° apart.", "Up to 10 eV, the mean ε₂, smoothed by 0.1 eV, has peaks of 4.0 at 4.1 eV, 6.5 at 4.6 eV, 5.2 at 6.2 eV and 5.2 at 7.9 eV.", "Spin–orbit coupling, which is left out, narrows the least direct gap by 0.08 eV, and may move the onsets by as much."]}, "run_times": {"this_property": ["HSE06 single point with band energies (10 atoms, 36 k-points, bands at 8 k-points): 28 s on 16 vCPUs (AMD EPYC).", "r²SCAN+rVV10 single point with independent-particle optics (10 atoms, 48 k-points, 142 bands, k·p interpolation between the k-points): 80 s on 4 vCPUs (AMD EPYC).", "r²SCAN+rVV10 single point with independent-particle optics (10 atoms, 48 k-points, 1 k-point for the optics, 48 empty bands): 33 s on 4 vCPUs (AMD EPYC).", "Together these used 15 vCPU-minutes."]}}